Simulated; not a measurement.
{"formula": "C16H20CuMo6N6O22", "space_group": "P-1", "property": "relaxed structure and formation energy", "method": {"name": "r²SCAN+rVV10", "program": "dft", "known_error": "On molecular and organic crystals with hydrogen in our tests, none with a Hubbard U, it put 14 formation energies 0.1 eV per atom below their measured enthalpies, and made volumes 5% too small, on average. Its competing phases and elements may have used any of our builds. Put on one zero, their energies agreed within 0.13 meV per atom in nine of ten, but about one magnetic run in fifty ended in another state."}, "notes": ["The hull is built from a list of measured and predicted phases of these elements, in the same method. Most of those were relaxed by a learned potential and then loosely by DFT, which in a few left the potential's cell as it was.", "In our tests the cohesive energies of 22 transition metals missed by 0.4 eV per atom on average, and a compound carries its elements' errors in proportion.", "The formation energy leaves out zero-point energy, which matters with so much hydrogen, and in our tests those of compounds rich in N–H bonds lay 0.06 to 0.19 eV per atom below their measured enthalpies.", "An organic compound can lie far above the hull and still keep, since its bonds change only over high barriers.", "The groups are judged by their atoms' distances, and leave out bonds to metals.", "A label such as Mo1 counts that element's sites, in the structure's order.", "Our list of phases has no other structure of this formula, so none was compared.", "r²SCAN binds monovalent Cu in oxides too weakly against divalent Cu and the metal, by about 0.1 eV for each Cu atom in our test against measurement. So it makes Cu₂O unstable against CuO and Cu, though the real one is stable.", "Without a U, the gap in r²SCAN+rVV10 of a compound with moments on an open d shell can be several times too narrow.", "r²SCAN+rVV10 can choose the wrong magnetic order, or give one to a crystal that really has none."], "caution": "Some of these results are doubtful; see the notes after them.", "structure": {"cell": {"a": 7.606, "b": 9.802, "c": 10.322, "alpha": 106.11, "beta": 92.3, "gamma": 98.62}, "sites": [["Cu", "1a", 0, 0, 0], ["Mo", "2i", 0.0072, 0.8996, 0.6148], ["Mo", "2i", 0.3031, 0.1963, 0.6412], ["Mo", "2i", 0.491, 0.077, 0.359], ["C", "2i", 0.1542, 0.7247, 0.8856], ["C", "2i", 0.1705, 0.6103, 0.2955], ["C", "2i", 0.1841, 0.6463, 0.0657], ["C", "2i", 0.2133, 0.6156, 0.9289], ["C", "2i", 0.2186, 0.5393, 0.3855], ["C", "2i", 0.2254, 0.5726, 0.1642], ["C", "2i", 0.3254, 0.461, 0.128], ["C", "2i", 0.373, 0.3959, 0.2229], ["O", "2i", 0.0008, 0.7203, 0.5918], ["O", "2i", 0.0208, 0.0314, 0.2145], ["O", "2i", 0.0471, 0.128, 0.593], ["O", "2i", 0.2542, 0.9568, 0.6191], ["O", "2i", 0.2607, 0.0922, 0.4146], ["O", "2i", 0.2545, 0.1059, 0.0134], ["O", "2i", 0.3096, 0.235, 0.8154], ["O", "2i", 0.3329, 0.3599, 0.6076], ["O", "2i", 0.4264, 0.7451, 0.6201], ["O", "2i", 0.449, 1.0042, 0.187], ["O", "2i", 0.4817, 0.8737, 0.4028], ["N", "2i", 0.0921, 0.8163, 0.9882], ["N", "2i", 0.1091, 0.7668, 0.0957], ["N", "2i", 0.3198, 0.4367, 0.348], ["H", "2i", 0.0778, 0.8281, 0.1859], ["H", "2i", 0.0917, 0.6948, 0.3296], ["H", "2i", 0.1516, 0.7398, 0.7861], ["H", "2i", 0.1803, 0.5627, 0.4878], ["H", "2i", 0.2662, 0.5249, 0.8681], ["H", "2i", 0.2925, 0.1348, 0.9336], ["H", "2i", 0.3567, 0.3882, 0.4186], ["H", "2i", 0.3657, 0.4236, 0.0265], ["H", "2i", 0.3429, 0.0577, 0.0454], ["H", "2i", 0.4538, 0.3122, 0.2038]], "relaxed_in": "r²SCAN+rVV10", "before_relaxation": {"source": "a measured one from the Crystallography Open Database", "space_group": "P-1", "cell": {"a": 7.575, "b": 9.921, "c": 10.292, "alpha": 105.55, "beta": 92.01, "gamma": 99.01}, "sites": [["Cu", "1a", 0, 0, 0], ["Mo", "2i", 0.0013, 0.9093, 0.6224], ["Mo", "2i", 0.3007, 0.1934, 0.6346], ["Mo", "2i", 0.4987, 0.0759, 0.3622], ["C", "2i", 0.1542, 0.7311, 0.8906], ["C", "2i", 0.172, 0.6168, 0.2982], ["C", "2i", 0.1787, 0.6495, 0.0658], ["C", "2i", 0.2126, 0.625, 0.9354], ["C", "2i", 0.2192, 0.5473, 0.39], ["C", "2i", 0.2203, 0.5785, 0.1686], ["C", "2i", 0.31, 0.4618, 0.1322], ["C", "2i", 0.35, 0.3969, 0.2244], ["O", "2i", 0.0031, 0.7348, 0.5964], ["O", "2i", 0.0102, 0.0303, 0.2043], ["O", "2i", 0.0434, 0.1226, 0.5931], ["O", "2i", 0.2544, 0.963, 0.6196], ["O", "2i", 0.2573, 0.0907, 0.4108], ["O", "2i", 0.2785, 0.1058, 0.0128], ["O", "2i", 0.3137, 0.2381, 0.8071], ["O", "2i", 0.3263, 0.3523, 0.5961], ["O", "2i", 0.427, 0.7527, 0.6328], ["O", "2i", 0.4491, 0.9934, 0.1959], ["O", "2i", 0.483, 0.8734, 0.4156], ["N", "2i", 0.0892, 0.8169, 0.9899], ["N", "2i", 0.1023, 0.7664, 0.0967], ["N", "2i", 0.3073, 0.4421, 0.3527], ["H", "2i", 0.0668, 0.8034, 0.1747], ["H", "2i", 0.1067, 0.6902, 0.3247], ["H", "2i", 0.1602, 0.7402, 0.8032], ["H", "2i", 0.1882, 0.5753, 0.4787], ["H", "2i", 0.265, 0.5512, 0.885], ["H", "2i", 0.3089, 0.1225, 0.9392], ["H", "2i", 0.3387, 0.401, 0.4113], ["H", "2i", 0.3414, 0.4299, 0.044], ["H", "2i", 0.352, 0.061, 0.0405], ["H", "2i", 0.4082, 0.3191, 0.1996]]}}, "values": {"formation_energy_eV_per_atom": -0.863, "energy_above_hull_meV_per_atom": 165, "cohesive_energy_eV_per_atom": 5.11, "band_gap_eV": 1.29, "gap_is_direct": true, "least_direct_gap_eV": 1.29, "density_g_per_cm3": 2.94, "volume_Å3_per_atom": 10.26, "magnetic_order": "ferromagnetic", "kind_of_order_is_decided_in_this_method": false, "net_moment_μB_per_formula_unit": 1.0, "covalent_groups_of_non_metals_per_formula_unit": {"C8H8N3": 2, "H2O": 2}, "dimensions_of_bonding": 2, "is_polar": false, "nearest_neighbours_Å": {"O–H": 0.97, "N–H": 1.02, "C–H": 1.08, "C–N": 1.34, "C–C": 1.37, "Mo–O": 1.7, "Cu–N": 2.0}, "neighbours": {"Cu": "2 N at 2.00 Å and 4 O (2 at 2.03 and 2 at 2.14 Å) [CuN₂O₄ octahedron, angles 85 to 95°]", "Mo1 and Mo3": "6 O at 1.70 to 2.36 Å [MoO₆ octahedron, uneven bonds, angles 72 to 105°]", "Mo2": "6 O (4 at 1.72 to 1.96 and 2 at 2.27 Å) [MoO₆ octahedron, uneven bonds, angles 72 to 106°]", "C1, C5 and C8": "1 H at 1.08 Å, 1 N at 1.34 Å and 1 C at 1.37 to 1.39 Å (N–C–C 110 to 120°)", "C2, C4 and C7": "1 H at 1.08 Å and 2 C at 1.37 to 1.40 Å (C–C–C 105 to 120°)", "C3": "1 N at 1.35 Å and 2 C at 1.39 and 1.45 Å", "C6": "3 C (2 at 1.40 and 1 at 1.45 Å)", "O1, O7, O8, O9 and O10": "1 Mo at 1.70 to 1.73 Å", "O2": "1 Mo at 1.74 Å and 1 Cu at 2.14 Å (Mo–O–Cu 160°)", "O3": "3 Mo (1 at 1.96, 1 at 2.10 and 1 at 2.29 Å)", "O4 and O5": "3 Mo at 1.87 to 2.27 Å", "O6": "2 H at 0.97 and 0.98 Å (111° apart) and 1 Cu at 2.03 Å", "O11": "3 Mo (1 at 1.89, 1 at 2.15 and 1 at 2.36 Å)", "N1": "1 C at 1.34 Å, 1 N at 1.34 Å (C–N–N 107°) and 1 Cu at 2.00 Å", "N2": "1 H at 1.02 Å, 1 N at 1.34 Å and 1 C at 1.35 Å (N–N–C 112°)", "N3": "1 H at 1.03 Å and 2 C at 1.34 Å (C–N–C 122°)", "H1 and H7": "1 N at 1.02 to 1.03 Å, facing 1 O at 2.05 to 2.06 Å (N–H···O 123 to 149°)", "H2, H3, H4, H5, H8 and H10": "1 C at 1.08 Å", "H6 and H9": "1 O at 0.97 to 0.98 Å, facing 1 O at 1.76 to 1.88 Å (O–H···O 149 to 158°)"}, "shortest_distances_of_other_pairs_Å": {"Mo–Mo": 3.29, "Cu–Mo": 3.83}, "lowest_mixture_of_other_formulas": [{"formula": "NH4HCO3", "space_group": "Pccn", "share_of_atoms": 0.352, "formation_energy_eV_per_atom": -0.965, "structure_is_from": "the Materials Project"}, {"formula": "MoO2", "space_group": "P2_1/c", "share_of_atoms": 0.254, "formation_energy_eV_per_atom": -2.156, "structure_is_from": "the Materials Project"}, {"formula": "NH4CH2O2N", "space_group": "Ibam", "share_of_atoms": 0.194, "formation_energy_eV_per_atom": -0.731, "structure_is_from": "the Materials Project"}, {"formula": "C", "share_of_atoms": 0.172}, {"formula": "N2", "space_group": "P4_2/mnm", "share_of_atoms": 0.014, "formation_energy_eV_per_atom": -0.047, "structure_is_from": "the Materials Project"}, {"formula": "Cu", "share_of_atoms": 0.014}], "energy_above_that_mixture_meV_per_atom": 165}, "measured": ["Measured at 298 K: a = 7.575 Å, b = 9.921 Å, c = 10.292 Å, α = 105.55°, β = 92.01° and γ = 99.01° (Li et al., Journal of Solid State Chemistry, 2014; COD 1562308). The relaxed volume is 0.7% smaller. In the measured cell, the relaxed fractional coordinates put every atom but H within 0.19 Å of its measured place, and every H within 0.37 Å. A measured place of H is often rough, above all where it was found with X-rays, which hardly see H and put it too near the atom that it is bonded to."], "notes_on_the_results": {"notes": ["DFT reaches this structure both by itself and after a learned potential has taken the relaxation's first steps. No distortion of lower symmetry was looked for, except any that an order of spins or orbitals brings, so the crystal may be unstable against one.", "Through its 4 O and 2 N, Cu shares corners with 2 Mo. Through its 6 O, Mo1 shares edges with 3 Mo, and corners with 1 Cu and 2 Mo (Mo–O–Mo 152 to 154°). Through its 6 O, Mo2 shares edges with 4 Mo. Through its 6 O, Mo3 shares edges with 3 Mo, and corners with 2 Mo (Mo–O–Mo 152 to 154°). That count leaves out C.", "The strongest bonds, judged by their lengths, form layers, and the shortest contact between those is O–H at 2.06 Å. Between atoms other than H it is O–N at 2.87 Å.", "The formation energy is relative to fcc Cu, bcc Mo, graphite, O₂ molecules, N₂ molecules and H₂ molecules.", "The magnetic order is undecided, since the lowest states are too close to rank with confidence. The spins lie 7.6 Å or more apart and hardly couple, so they would be paramagnetic at all but the lowest temperatures.", "The band gap is direct, at the zone-boundary point k = (0, 0, 0.5). Both edges of the gap belong to the minority spin. Here k is in the reciprocal axes of the conventional cell."]}, "run_times": {"relaxation_and_ground_state": ["The learned potential PET-MAD, first guess at the structure, which DFT may not use (71 atoms): 72 s on 4 vCPUs (AMD EPYC).", "r²SCAN+rVV10 single point, 16 runs: from 8 s (71 atoms, 12 k-points, light settings) to 33 s (142 atoms, 6 k-points, spin-polarised, light settings) on 16 vCPUs (AMD EPYC), summing to 6.0 min.", "r²SCAN+rVV10 relaxation, 5 runs (spin-polarised): from 77 s (71 atoms, 12 k-points, 14 steps) to 2.9 min (142 atoms, 32 k-points, 2 steps) on 16 vCPUs (AMD EPYC), summing to 8.8 min.", "r²SCAN+rVV10 single point with band energies, 2 runs (71 atoms, 64 k-points, spin-polarised): 67 s (bands at 7 k-points) and 1.8 min (bands at 64 k-points) on 16 vCPUs (AMD EPYC).", "Together these used 4.8 vCPU-hours."]}}